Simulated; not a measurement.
{"formula": "FeAs4", "space_group": "C2/m", "property": "refractive index and optical absorption", "method": {"name": "r²SCAN by independent particles, moved to HSE06's gap, without excitons, local fields, phonons or spin–orbit coupling", "program": "dft"}, "notes": ["The onsets share the error of HSE06's gap. In our tests on eight compounds of Cr, Fe, Co or Ni without moments, HSE06's gap was always wider than the measured one, by 0.5 to 2.3 eV, about as much as it lay above plain r²SCAN's.", "Coordinates of k are in the reciprocal axes of the conventional cell.", "The remaining notes are on the crystal's structure and ground state.", "r²SCAN puts the magnetic metals Cr, Fe and Co too low in energy beside many of their compounds, so one that has been made can seem unstable, most of all where that element is among its competing phases."], "caution": "Some of these results are doubtful; see the notes after them.", "structure": {"cell": {"a": 10.292, "b": 3.753, "c": 4.955, "beta": 108.92}, "sites": [["Fe", "2a", 0, 0, 0], ["As", "4i", 0.2209, 0, 0.323], ["As", "4i", 0.4419, 0, 0.2364]], "relaxed_in": "r²SCAN", "starting_structure": "a calculated one, made by putting other elements into a structure from the Materials Project or the Crystallography Open Database and relaxing it with the learned potential PET-OMat"}, "values": {"refractive_index_at_long_wavelengths": 4.25, "electronic_permittivity": 18.0, "refractive_index_at_589_nm": 4.85, "refractive_index_at_589_nm_by_polarisation": {"along b": 4.68, "along a": 4.75, "perpendicular to the ab plane": 5.15}, "birefringence_at_long_wavelengths": 0.177, "birefringence_at_589_nm": 0.476, "abbe_number": null, "onset_of_direct_absorption_at_1_per_μm_eV": 1.14, "onset_above_band_gap_eV": 0.46, "onset_of_direct_absorption_at_10_per_μm_eV": 1.56, "direct_absorption_at_589_nm_per_μm": 21, "efficiency_of_an_ideal_solar_cell_0.5_μm_thick_by_direct_absorption_percent": 17.0}, "ground_state": {"method": "r²SCAN", "program": "dft", "energy_above_hull_meV_per_atom": 12, "magnetic_order": "none"}, "notes_on_the_results": {"notes": ["The shift to HSE06's gap, of 0.47 eV, is probably set by d or f levels. It would then be false for the other transitions, and this spectrum far from the real one.", "Every transition is moved up by 0.47 eV, which makes the least direct gap 0.84 eV, as in HSE06. The band gap in HSE06 is 0.68 eV, and without phonons nothing is absorbed between the two.", "The transition across r²SCAN's least direct gap, at the zone-boundary point k = (0, 0, 0.5), is weak: its Kane energy 2|p|²/m is 0.47 eV, as a mean over polarisations. The first transition at that point whose mean Kane energy is 1 eV or more lies 0.81 eV higher.", "Direct absorption that is under 1 per μm, but can still matter in a thick piece, begins at the least direct gap of 0.84 eV.", "Some polarisation reaches 1 per μm at 0.87 eV, and at 1.48 eV all of them do, a spread of 0.61 eV. The first polarisation lies along b and the last at 38° from c, 90° apart.", "Up to 8 eV, the mean ε₂, smoothed, has a peak of 28 at 3.7 eV.", "Light of 589 nm lies above the direct gap, so the index there is the real part of a complex one, which we haven't tested and which can change fast with the wavelength. The mean index doesn't rise from 656 nm to 486, where it is 4.72 and 4.71, so it has no Abbe number.", "Sunlight (AM1.5G) offers 61.1 mA/cm² above the band gap of 0.68 eV, of which a film 500 nm thick on a mirror, with no reflection at its front, absorbs 46.6 by direct transitions. With only the radiative loss of a perfect absorber with that gap, a film's efficiency would be 17.0%. That is as uncertain as the absorption near the edge.", "The shift exceeds the gap that it corrects, so the strength of the absorption near the edge is uncertain.", "If this gap lies between the filled and the empty d levels of Fe, HSE06 may overstate it, since in pyrite it sets such levels over 1 eV farther apart than GW does (Zhang and Jiang, 2021, Front. Chem. 9, 747972). The onsets would then be too high, and the index too low.", "The remaining notes are on the crystal's structure and ground state.", "In r²SCAN, a gap as narrow as this crystal's is often half the real one, or less."], "on_the_method": {"known_error": "In our test on pyrite, in which so large a shift was set by d levels, this method put the edge of absorption over 1 eV too high."}}, "run_times": {"this_property": ["HSE06 single point with band energies, 2 runs (5 atoms, 243 k-points): 21 s (bands at 5 k-points) and 24 s (bands at 9 k-points) on 16 vCPUs (AMD EPYC).", "r²SCAN single point with independent-particle optics, 2 runs (5 atoms, 360 k-points): 17 s (1 k-point for the optics, 12 empty bands) and 6.8 min (24 empty bands) on 4 vCPUs (AMD EPYC).", "Together these used 40 vCPU-minutes."]}}